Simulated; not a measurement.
{"formula": "RbMnPuBr6", "space_group": "P-31c", "property": "magnetic ground state among collinear orders", "method": {"name": "r²SCAN+U+rVV10 (U = 1.7 eV on Mn)", "program": "dft", "known_error": "On oxides and halides with a U in our tests, it told rightly whether a magnet has a net moment or is an antiferromagnet in 158 of 184, missed measured ordered moments by 0.3 μB on average, and gave an order to 10 of 11 that really have none."}, "notes": ["The moments are spins alone, and a site's is that within a sphere whose radius is about 0.4 of its atom's shortest bond.", "The values with spin–orbit coupling rest on a further run, with no atom moved and the spins started along c. All the others leave it out. A small change in an actinide's spin doesn't show that the coupling matters little.", "A partly filled 5f shell has several states in r²SCAN, and a calculation can end in one that is up to 0.1 eV per atom above the lowest, with another gap and another ranking of the magnetic orders.", "The moments on plutonium are the spins alone, without the orbital moment, which opposes the spin and is usually as large or larger. The real moments on plutonium, and their order, may be quite different, or they may vanish. With five 5f electrons plutonium's real moment is about 1 μB at most, and with six it is zero, so a larger spin here doesn't mean a larger real moment.", "r²SCAN puts the filled 5f levels of plutonium too high and the empty ones too low, so the real gap may be much wider than r²SCAN's, as it was by 1.5 to 2 eV in our tests of three dioxides.", "With spin–orbit coupling a gap in r²SCAN+U+rVV10 is usually too narrow, so it needn't be nearer the real one than the gap without."], "caution": "Some of these results are doubtful; see the notes after them.", "structure": {"cell": {"a": 7.238, "c": 14.393}, "sites": [["Rb", "2b", 0, 0, 0], ["Mn", "2c", "1/3", "2/3", 0.25], ["Pu", "2d", "2/3", "1/3", 0.25], ["Br", "12i", 0.0182, 0.3815, 0.139]], "relaxed_in": "r²SCAN+U+rVV10 (U = 1.7 eV on Mn)", "starting_structure": "a calculated one from the Alexandria database"}, "values": {"magnetic_order": "antiferromagnetic", "kind_of_order_is_decided_in_this_method": true, "net_moment_μB_per_formula_unit": 0.0, "site_moments_μB": {"Mn": [4.56, -4.56], "Pu": [4.8, -4.8], "Br": [0.04, -0.04]}, "with_spin_orbit": {"sizes_of_spin_moments_μB": {"Mn": 4.56, "Pu": 4.63}}, "without_it_on_the_same_k_points": {"sizes_of_spin_moments_μB": {"Mn": 4.56, "Pu": 4.8}}, "list_of_orders_from_another_structure_or_filling": [{"order": "spins opposed in 2/3 of the Mn–Pu pairs at 4.21 Å and half at 7.11 Å", "energy_meV_per_magnetic_atom": -134}, {"order": "spins opposed in 2/3 of the Mn–Pu pairs at 4.21 Å and none at 7.11 Å", "energy_meV_per_magnetic_atom": -134}, {"order": "spins opposed in 2/3 of the Mn–Pu pairs at 4.21 Å and all at 7.11 Å", "energy_meV_per_magnetic_atom": -134}, {"order": "spins opposed in 1/3 of the Mn–Pu pairs at 4.21 Å and half at 7.11 Å", "energy_meV_per_magnetic_atom": -134}, {"order": "the ground state's order (spins opposed in all of the Mn–Pu pairs at 4.21 Å and none at 7.11 Å)", "energy_meV_per_magnetic_atom": -2.3}, {"order": "Mn opposed to Pu (spins opposed in all of the Mn–Pu pairs at 4.21 Å and all at 7.11 Å)", "energy_meV_per_magnetic_atom": -2.2}, {"order": "parallel spins", "energy_meV_per_magnetic_atom": 0}]}, "ground_state": {"method": "r²SCAN+U+rVV10", "program": "dft", "energy_above_hull_meV_per_atom": 49}, "notes_on_the_results": {"notes": ["By their coarse meshes of k-points, the list's energies can be several meV off.", "Spins are opposed in all of the Mn–Pu pairs at 4.18 Å. The spins form alternating (100) layers, 2.1 to 4.2 Å apart.", "This is the lowest state found from 17 collinear starts. The list's distances and energies, per Mn or Pu atom, are from rougher runs with fewer k-points, on the structure to which parallel spins first relaxed. With the two compared states relaxed and with the full k-points, this state lies 2.2 meV per Mn or Pu atom below parallel spins. The order that is lowest in the list ends 0.6 meV per Mn or Pu atom above this one. The list leaves out further states, from −134 up. In the list, the states at −2.3, −2.2 and 0 are metals.", "The starting structure's symmetry leaves electrons in a partly filled degenerate level, which this order's lower symmetry splits. Parallel spins weren't found with the same distortion, so the small difference between the two may hold more than a coupling of the spins.", "A distortion to a lower symmetry strains the crystal by up to 0.3% and shifts atoms by up to 0.03 Å, which is averaged out in the structure that is given.", "The list is from before parallel spins gained 137 meV per Mn or Pu atom, so its differences hold much of that gain, and aren't couplings of the spins."]}}